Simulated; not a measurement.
{"formula": "NbSn", "space_group": "P2_13", "property": "Mössbauer parameters", "of": {"nucleus": "119Sn"}, "method": {"name": "r²SCAN", "program": "dft", "known_error": "In our tests its isomer shifts missed 27 measured ones by 0.12 mm/s on average, and its splittings were typically a quarter off, and too large for tin(II)."}, "notes": ["The parameters are for atoms at rest. Velocities are for the γ ray of 23.87 keV. The splitting has the sign of eQVzz, for the excited level's tabulated quadrupole moment Q of −132 mb (Stone, IAEA, INDC(NDS)-0833, 2021).", "The isomer shift is against CaSnO₃ or SnO₂, from the density at the nucleus by a straight line that is fitted to the measured shifts of 27 sites. How well it ranks similar crystals hasn't been tested.", "Spin–orbit coupling is left out, which can move the gradients at and beside Sn. In our tests it moved some heavy elements' by next to nothing, and Bi's in Bi₂Se₃ by over half."], "structure": {"cell": {"a": 5.446}, "sites": [["Nb", "4a", 0.1106, 0.1106, 0.1106], ["Sn", "4a", 0.4036, 0.4036, 0.4036]], "relaxed_in": "r²SCAN", "starting_structure": "a calculated one from the Alexandria database"}, "values": {"sites": {"Sn": {"isomer_shift_mm_per_s": 1.74, "quadrupole_splitting_mm_per_s": 1.0, "Vzz_1e21_V_per_m2": -12.1, "asymmetry": 0, "Vzz_axis": "along ⟨111⟩ (towards a neighbouring Nb)"}}}, "ground_state": {"method": "r²SCAN", "program": "dft", "energy_above_hull_meV_per_atom": 57, "magnetic_order": "none"}, "notes_on_the_results": {"notes": ["By Löwdin's projections, Sn's valence shell holds 1.28 s and 2.80 p electrons, of which the p orbital along the axis of Vzz holds 1.00 electrons, and the two across it 0.90 each on average. These counts move charge from anions to cations, so they compare only between sites with like neighbours, and to about 0.03 electron. In our tests an imbalance of under 0.2 electron followed the gradient poorly. In a few test crystals an s electron was worth about +3.6 mm/s of shift, and a p electron −0.4."]}, "run_times": {"this_property": ["r²SCAN single point with electric field gradients (8 atoms, 2,662 k-points): 17 s on 16 vCPUs (AMD EPYC).", "r²SCAN single point with electric field gradients (8 atoms, 1,372 k-points): 31 s on 4 vCPUs (AMD EPYC).", "r²SCAN single point (8 atoms, 9×9×9 k-mesh): 21 s on 4 vCPUs (AMD EPYC).", "Together these used 8.0 vCPU-minutes."]}}